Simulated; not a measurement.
{"formula": "MgHfCoRh", "space_group": "P4mm", "property": "electric field gradients and quadrupole couplings", "method": {"name": "r²SCAN", "program": "dft", "known_error": "In our tests on 74 crystals, none a known magnet or with a U, 83 quadrupole couplings lay typically 10% from the measured ones, but small ones can be far off, and in four salts with nearly degenerate d orbitals Fe's Mössbauer splittings were mostly 1.6 to 3 times too large."}, "notes": ["The gradients are for atoms at rest. Vzz is the tensor's principal value of largest size. A coupling is the size of eQVzz/h, for the isotope's tabulated quadrupole moment Q (Stone, IAEA, INDC(NDS)-0833, 2021).", "Spin–orbit coupling is left out, which can move the gradients at and beside Hf. In our tests it moved some heavy elements' by next to nothing, and Bi's in Bi₂Se₃ by over half.", "The gradients are those of the magnetic state, whose order, uneven filling of the orbitals or slight distortion can give a site a gradient or an asymmetry that the structure's symmetry forbids. Where it makes a site's atoms differ, the largest is given. An NQR line leaves out the hyperfine field of that order, which would split it.", "The remaining notes are on the crystal's structure and ground state.", "r²SCAN puts the magnetic metals Cr, Fe and Co too low in energy beside many of their compounds, so one that has been made can seem unstable, most of all where that element is among its competing phases.", "r²SCAN can give a metal moments that are too large, or that the real one lacks, and can choose the wrong order."], "caution": "Some of these results are doubtful; see the notes after them.", "structure": {"cell": {"a": 3.169, "c": 6.164}, "sites": [["Mg", "1a", 0, 0, 0], ["Hf", "1a", 0, 0, 0.4877], ["Co", "1b", 0.5, 0.5, 0.2514], ["Rh", "1b", 0.5, 0.5, 0.742]], "relaxed_in": "r²SCAN", "starting_structure": "a calculated one from the Alexandria database"}, "values": {"sites": {"Mg": {"Vzz_1e21_V_per_m2": -0.03}, "Hf": {"Vzz_1e21_V_per_m2": 6.7, "asymmetry": 0.0, "isotope": "177Hf", "quadrupole_coupling_size_MHz": 546, "highest_NQR_line_MHz": 117}, "Co": {"Vzz_1e21_V_per_m2": -1.26, "asymmetry": 0.0, "Vzz_axis": "along c", "isotope": "59Co", "quadrupole_coupling_size_MHz": 12.8, "highest_NQR_line_MHz": 2.75}, "Rh": {"Vzz_1e21_V_per_m2": -4.32, "asymmetry": 0.0}}}, "ground_state": {"method": "r²SCAN", "program": "dft", "energy_above_hull_meV_per_atom": 63, "magnetic_order": "antiferromagnetic"}, "notes_on_the_results": {"notes": ["By Löwdin's projections, Co's d orbitals hold 7.96 electrons, and dxy + dx²−y² − (dxz + dyz)/2 − dz² is 0.00, with z along the axis of Vzz. These counts move charge from anions to cations, so they compare only between sites with like neighbours, and to about 0.03 electron. A positive imbalance makes Vzz more positive, but uneven p orbitals, which aren't counted, often outweigh it.", "At Mg, Hf and Rh, a coarser mesh of k-points may change the gradient by up to a quarter, or by 0.04 × 10²¹ V/m² where it is small.", "At Mg the asymmetry comes out as 0.00, and 25Mg's coupling and highest NQR line as 0.16 and 0.048 MHz. Only Vzz is given as a value, and it shows only that the gradient is near zero, since in a metal so small a one may be mostly the k-mesh's noise."]}, "run_times": {"this_property": ["r²SCAN single point with electric field gradients, 2 runs (8 atoms, spin-polarised): 51 s (1,536 k-points) and 82 s (3,240 k-points) on 16 vCPUs (AMD EPYC).", "r²SCAN single point (8 atoms, 1,734 k-points, spin-polarised): 1.9 min on 16 vCPUs (Intel Xeon).", "Together these used 66 vCPU-minutes."]}}